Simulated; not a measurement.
{"formula": "Sr2Pt3GaSn4", "space_group": "P-4m2", "property": "relaxed structure and formation energy", "method": {"name": "r²SCAN", "program": "our DFT code", "known_error": "On alloys and other crystals with few anions or none in our tests, it missed measured formation enthalpies by 0.05 eV per atom and volumes by 1.5% on average. Its competing phases and elements may have used any of our builds. Put on one zero, their energies agreed within 0.13 meV per atom in nine of ten, but about one magnetic run in fifty ended in another state."}, "notes": ["A learned potential took the relaxation's first steps, and DFT finished it. No distortion of lower symmetry was looked for, except any that an order of spins or orbitals brings, so the crystal may be unstable against one.", "The values with spin–orbit coupling rest on a further run, with no atom moved. All the others leave it out. In our tests on six compounds, our DFT code and VASP differed by 0.01 eV per atom on average in the coupling's effect on the formation energy.", "The hull is built from a list of measured and predicted phases of these elements, in the same method. Most of those were relaxed by a learned potential and then loosely by DFT, which in a few left the potential's cell as it was.", "In our tests the cohesive energies of 22 transition metals missed by 0.4 eV per atom on average, and a compound carries its elements' errors in proportion.", "The states at the Fermi level are averaged over about 0.1 eV.", "A label such as Pt1 counts that element's sites, in the structure's order.", "The formation energy is relative to fcc Sr (ferromagnetic in r²SCAN, unlike the real metal; the moments lower that metal by about 8 meV per Sr atom), fcc Pt, α-Ga and grey Sn.", "Our list of phases has no other structure of this formula, so none was compared.", "r²SCAN puts grey tin, the reference for Sn, about 0.1 eV per atom too far below white tin, the metal (against the real difference in Mehl et al., arXiv:2010.07168). So a metal's formation energy can be about 0.1 eV too high for each Sn atom, as our fit to measured intermetallics also finds, with a wide scatter. That changes its energy above the hull only where elemental Sn is a competing phase."], "structure": {"cell": {"a": 4.63, "c": 10.952}, "sites": [["Sr", "2g", 0, 0.5, 0.2464], ["Pt", "1a", 0, 0, 0], ["Pt", "2g", 0, 0.5, 0.6245], ["Ga", "1b", 0.5, 0.5, 0], ["Sn", "1c", 0.5, 0.5, 0.5], ["Sn", "1d", 0, 0, 0.5], ["Sn", "2g", 0, 0.5, 0.8655]], "relaxed_in": "r²SCAN", "before_relaxation": {"source": "a calculated one from the Alexandria database", "space_group": "P-4m2", "cell": {"a": 4.699, "c": 10.949}, "sites": [["Sr", "2g", 0, 0.5, 0.2436], ["Pt", "1a", 0, 0, 0], ["Pt", "2g", 0, 0.5, 0.6242], ["Ga", "1b", 0.5, 0.5, 0], ["Sn", "1c", 0.5, 0.5, 0.5], ["Sn", "1d", 0, 0, 0.5], ["Sn", "2g", 0, 0.5, 0.8666]]}}, "values": {"formation_energy_eV_per_atom": -0.757, "energy_above_hull_meV_per_atom": 39, "cohesive_energy_eV_per_atom": 4.41, "band_gap_eV": 0.0, "states_at_fermi_level_per_eV_per_atom": 0.39, "unenhanced_sommerfeld_coefficient_mJ_per_K2_per_mol_of_atoms": 0.91, "density_g_per_cm3": 9.23, "volume_Å3_per_atom": 23.48, "magnetic_order": "none", "formation_energy_with_spin_orbit_eV_per_atom": -0.735, "band_gap_with_spin_orbit_eV": 0.0, "states_at_fermi_level_with_spin_orbit_per_eV_per_atom": 0.39, "dimensions_of_bonding": 3, "is_polar": false, "nearest_neighbours_Å": {"Pt–Sn": 2.64, "Ga–Sn": 2.74, "Sr–Sn": 3.5}, "neighbours": {"Sr": "8 Sn (4 at 3.50 and 4 at 3.62 Å), 6 Pt (2 at 3.56 and 4 at 3.57 Å) and 2 Ga at 3.56 Å [1 more Sn at 4.17 Å]", "Pt1": "4 Sn at 2.74 Å, 4 Ga at 3.27 Å and 4 Sr at 3.56 Å", "Pt2": "5 Sn (1 at 2.64 and 4 at 2.69 Å) and 4 Sr at 3.57 Å", "Ga": "4 Sn at 2.74 Å, 4 Pt at 3.27 Å and 4 Sr at 3.56 Å", "Sn1 and Sn2": "4 Pt at 2.69 Å, 4 Sn at 3.27 Å and 4 Sr at 3.62 Å [distorted cuboctahedron]", "Sn3": "3 Pt (1 at 2.64 and 2 at 2.74 Å), 2 Ga at 2.74 Å and 4 Sr at 3.50 Å [1 more Sr at 4.17 Å]"}, "lowest_mixture_of_other_formulas": [{"formula": "SrPtSn2", "space_group": "Cmcm", "share_of_atoms": 0.596, "formation_energy_eV_per_atom": -0.806, "structure_is_by_analogy": true}, {"formula": "Sr6Pt11Sn12", "space_group": "Ibam", "share_of_atoms": 0.193, "formation_energy_eV_per_atom": -0.857, "structure_is_from": "the Materials Project"}, {"formula": "Pt2Ga2Sn", "space_group": "P6_3/mmc", "share_of_atoms": 0.111, "formation_energy_eV_per_atom": -0.634, "structure_is_from": "our own calculations"}, {"formula": "SrPt3Ga5", "space_group": "Pnma", "share_of_atoms": 0.1, "formation_energy_eV_per_atom": -0.788, "structure_is_by_analogy": true}], "energy_above_that_mixture_meV_per_atom": 39}, "notes_on_the_results": {"notes": ["No lower state came from starting with parallel spins."]}, "run_times": {"relaxation_and_ground_state": ["The learned potential PET-MAD, first guess at the structure, which DFT may not use (10 atoms): 17 s on 4 vCPUs (AMD EPYC).", "Our DFT code, r²SCAN single point, 5 runs (10 atoms): from 13 s (128 k-points, light settings) to 22 s (128 k-points, spin-polarised, light settings) on 4 vCPUs (AMD EPYC), summing to 94 s.", "Our DFT code, r²SCAN relaxation (10 atoms, 192 k-points, 5 steps): 14 s on 16 vCPUs (AMD EPYC).", "Our DFT code, r²SCAN single point with band energies (10 atoms, 196 k-points, bands at 111 k-points): 17 s on 16 vCPUs (AMD EPYC).", "Our DFT code, r²SCAN single point with density of states (10 atoms, 147 k-points, 1,176-point k-mesh for the density of states): 15 s on 16 vCPUs (AMD EPYC).", "Our DFT code, r²SCAN+SOC single point with density of states (10 atoms, 147 k-points, 1,176-point k-mesh for the density of states): 57 s on 16 vCPUs (AMD EPYC).", "Together these used 35 vCPU-minutes."]}}